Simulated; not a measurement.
{"formula": "Tl2BiP2S7", "space_group": "C2/c", "property": "the gap and the moments in a hybrid functional", "method": {"name": "a hybrid functional, starting from the crystal as relaxed in r²SCAN+rVV10", "program": "dft", "settings": {"hybrid": "B3LYP"}, "run_in": "B3LYP", "as_run": ["The DFT code calculated the crystal as relaxed in r²SCAN+rVV10, with no atom moved, in B3LYP, which has 20% exact exchange at every range, with parameters fitted to molecules."], "in_general": "Bands and any moments are made self-consistent in the hybrid from the ground state's magnetic order, with atoms held and without spin–orbit coupling. The less a crystal screens, the more exact exchange it needs. In our tests against 125 nonmagnetic solids' measured gaps, HSE06 was mostly nearer where PBE0 gave under 5 eV, which averaged 0.5 too wide. PBE0 was nearer above. Beyond 6.5 eV both fell short. The DFT code gives the levels and the moments, and our own scripts find the band edges among them.", "caveats": ["Spin–orbit coupling, which is left out, may narrow this gap. In our tests on 266 insulators with bismuth, pooled over methods from PBE and r²SCAN to hybrids and G₀W₀, it took 0.45 eV off the gap in the median, and up to 1.7."]}, "notes": ["The DFT code calculated the crystal as relaxed in r²SCAN+rVV10, with no atom moved, in B3LYP, which has 20% exact exchange at every range, with parameters fitted to molecules."], "structure": {"cell": {"a": 23.042, "b": 6.69, "c": 18.422, "beta": 121.01}, "sites": [["Tl", "8f", 0.0095, 0.0288, 0.3831], ["Tl", "8f", 0.1799, 0.4966, 0.5258], ["Bi", "8f", 0.1616, 0.4525, 0.7452], ["P", "8f", 0.049, 0.4773, 0.811], ["P", "8f", 0.163, 0.0065, 0.1351], ["S", "8f", 0.0256, 0.48, 0.9006], ["S", "8f", 0.098, 0.2237, 0.8095], ["S", "8f", 0.0986, 0.2301, 0.5842], ["S", "8f", 0.1013, 0.2804, 0.308], ["S", "8f", 0.1051, 0.257, 0.1005], ["S", "8f", 0.218, 0.032, 0.765], ["S", "8f", 0.2288, 0.0124, 0.0911]], "relaxed_in": "r²SCAN+rVV10", "starting_structure": "a measured one from the Crystallography Open Database"}, "values": {"band_gap_by_B3LYP_in_eV": 3.19}, "notes_on_the_results": {"notes": ["Band gap (B3LYP): 3.19 eV, indirect, from a point near k = (0, 0.33, 0) to a point near k = (0.31, 0, −0.38). The least direct gap is 3.31 eV, at Γ. Spin–orbit coupling, which is left out, may narrow this gap. In our tests on 266 insulators with bismuth, pooled over methods from PBE and r²SCAN to hybrids and G₀W₀, it took 0.45 eV off the gap in the median, and up to 1.7. r²SCAN+rVV10's own gap is 2.29 eV, and its least direct gap is 2.40 eV. Here k is in the reciprocal axes of the conventional cell."]}, "run_times": {"this_calculation": ["B3LYP single point with band energies (48 atoms, 5 k-points, bands at 10 k-points): 4.5 min on 32 vCPUs (AMD EPYC)."]}}